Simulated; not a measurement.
{"formula": "ZrTiCoIr", "space_group": "F-43m", "property": "plasma frequency and Fermi velocity", "method": {"name": "r²SCAN", "program": "The DFT code and BoltzTraP2 26.3.1", "known_error": "In our tests on 28 metals, its plasma frequencies missed the measured ones by 13% in the median and were mostly too high, most of all in the magnets Fe and FeSn, at 1.7 and 2.6 times the measured."}, "notes": ["BoltzTraP2 interpolated the bands from 286 irreducible k-points. The sums over the Fermi surface are at 300 K, without spin–orbit coupling. The plasma frequency is Drude's, unscreened. All electrons are taken to have one mean free path λ, which isn't calculated. Correlations that make electrons heavier are left out.", "These are the figures of the magnetic order that is given, and can change much with that order.", "The remaining notes are on the crystal's structure and ground state.", "r²SCAN puts the magnetic metals Cr, Fe and Co too low in energy beside many of their compounds, so one that has been made can seem unstable, most of all where that element is among its competing phases.", "r²SCAN can give a metal moments that are too large, or that the real one lacks, and can choose the wrong order."], "structure": {"cell": {"a": 6.329}, "sites": [["Zr", "4a", 0, 0, 0], ["Ti", "4b", 0.5, 0.5, 0.5], ["Co", "4c", 0.25, 0.25, 0.25], ["Ir", "4d", 0.75, 0.75, 0.75]], "relaxed_in": "r²SCAN", "starting_structure": "a calculated one from the Alexandria database"}, "values": {"plasma_frequency_eV": 3.85, "rms_fermi_velocity_1e5_m_per_s": 3.83, "resistivity_times_mean_free_path_1e-16_ohm_m2": 13.6, "spin_polarisation_of_current_percent": 24}, "ground_state": {"method": "r²SCAN", "program": "dft", "energy_above_hull_meV_per_atom": 48, "magnetic_order": "ferromagnetic"}, "notes_on_the_results": {"notes": ["The mean plasma frequency is 3.04 eV for the majority spin and 2.37 eV for the minority spin, which add in squares. In these sums the two spins have 0.49 and 0.12 states per eV and atom, with root-mean-square velocities of 3.37 and 5.31 × 10⁵ m/s. With one relaxation time, the current's spin polarisation is 24%, in favour of the majority spin."]}, "run_times": {"this_property": ["r²SCAN single point with band energies, 3 runs (4 atoms, 3,456 k-points, spin-polarised): from 23 s (bands at 120 k-points) to 31 s (bands at 56 k-points) on 4 vCPUs, summing to 80 s.", "r²SCAN single point with band energies, 2 runs (4 atoms, 3,456 k-points, bands at 320 k-points, spin-polarised): 11 to 16 s each on 16 vCPUs (AMD EPYC).", "BoltzTraP2, band interpolation and Boltzmann transport, 3 runs (4 atoms, 8 bands): from 8 s (56 irreducible k-points) to 13 s (286 irreducible k-points) on 4 vCPUs (Intel Xeon), summing to 29 s.", "Together these used 14 vCPU-minutes."]}}